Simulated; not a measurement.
{"formula": "Pd3CuGa4", "space_group": "R3", "property": "relaxed structure and formation energy", "method": {"name": "r²SCAN", "program": "dft", "known_error": "On alloys and other crystals with few anions or none in our tests, it missed measured formation enthalpies by 0.05 eV per atom and volumes by 1.5% on average. Its competing phases and elements may have used any of our builds. Put on one zero, their energies agreed within 0.13 meV per atom in nine of ten, but about one magnetic run in fifty ended in another state."}, "notes": ["A learned potential took the relaxation's first steps, and DFT finished it. No distortion of lower symmetry was looked for, except any that an order of spins or orbitals brings, so the crystal may be unstable against one.", "The hull is built from a list of measured and predicted phases of these elements, in the same method. Most of those were relaxed by a learned potential and then loosely by DFT, which in a few left the potential's cell as it was.", "In our tests the cohesive energies of 22 transition metals missed by 0.4 eV per atom on average, and a compound carries its elements' errors in proportion.", "The states at the Fermi level are averaged over about 0.1 eV.", "A label such as Ga1 counts that element's sites, in the structure's order.", "The formation energy is relative to fcc Pd (ferromagnetic in r²SCAN, unlike the real metal; the moments lower that metal by about 10 meV per Pd atom), fcc Cu and α-Ga.", "Our list of phases has no other structure of this formula, so none was compared."], "structure": {"cell": {"a": 6.896, "c": 8.434}, "sites": [["Pd", "9b", 0.0229, 0.7565, 0], ["Cu", "3a", 0, 0, 0.525], ["Ga", "3a", 0, 0, 0.2255], ["Ga", "9b", 0.101, 0.3929, 0.4349]], "relaxed_in": "r²SCAN", "before_relaxation": {"source": "a calculated one, made by putting other elements into a structure from the Materials Project or the Crystallography Open Database and relaxing it with the learned potential PET-OMat", "space_group": "R3", "cell": {"a": 6.968, "c": 8.57}, "sites": [["Pd", "9b", 0.0225, 0.7569, 0], ["Cu", "3a", 0, 0, 0.5234], ["Ga", "3a", 0, 0, 0.2261], ["Ga", "9b", 0.1023, 0.3949, 0.434]]}}, "values": {"formation_energy_eV_per_atom": -0.515, "energy_above_hull_meV_per_atom": 6, "cohesive_energy_eV_per_atom": 3.96, "band_gap_eV": 0.0, "states_at_fermi_level_per_eV_per_atom": 0.17, "unenhanced_sommerfeld_coefficient_mJ_per_K2_per_mol_of_atoms": 0.39, "density_g_per_cm3": 9.49, "volume_Å3_per_atom": 14.47, "magnetic_order": "none", "dimensions_of_bonding": 3, "is_polar": true, "nearest_neighbours_Å": {"Pd–Ga": 2.52, "Cu–Ga": 2.53}, "neighbours": {"Pd": "7 Ga at 2.52 to 2.70 Å, 2 Cu at 2.97 and 2.98 Å and 4 Pd (2 at 2.97 and 2 at 3.05 Å)", "Cu": "7 Ga (1 at 2.53, 3 at 2.55 and 3 at 2.70 Å) and 6 Pd (3 at 2.97 and 3 at 2.98 Å)", "Ga1": "1 Cu at 2.53 Å, 6 Pd (3 at 2.59 and 3 at 2.67 Å) and 6 Ga (3 at 3.00 and 3 at 3.01 Å)", "Ga2": "5 Pd at 2.52 to 2.70 Å, 2 Cu at 2.55 and 2.70 Å and 6 Ga (3 at 3.00, 1 at 3.01 and 2 at 3.05 Å)"}, "lowest_mixture_of_other_formulas": [{"formula": "PdGa", "space_group": "P2_13", "share_of_atoms": 0.75, "formation_energy_eV_per_atom": -0.656, "structure_is_from": "the Materials Project"}, {"formula": "CuGa", "space_group": "C2/m", "share_of_atoms": 0.25, "formation_energy_eV_per_atom": -0.116, "structure_is_from": "our own calculations"}], "energy_above_that_mixture_meV_per_atom": 6}, "notes_on_the_results": {"notes": ["No lower state came from starting with parallel spins."]}, "run_times": {"relaxation_and_ground_state": ["The learned potential PET-MAD, first guess at the structure, which DFT may not use (8 atoms): 13 s on 4 vCPUs (Intel Xeon).", "r²SCAN single point, 5 runs (8 atoms): from 10 s (250 k-points, spin-polarised, light settings) to 29 s (686 k-points) on 4 vCPUs, summing to 76 s.", "r²SCAN relaxation (8 atoms, 432 k-points, 4 steps): 20 s on 4 vCPUs (AMD EPYC 9R45).", "r²SCAN single point with band energies (8 atoms, 432 k-points, bands at 342 k-points): 63 s on 4 vCPUs (Intel Xeon 6975P-C).", "Together these used 11 vCPU-minutes."]}}